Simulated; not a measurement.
{"formula": "RbMoH2Cl8", "space_group": "P-1", "property": "refractive index and optical absorption", "method": {"name": "r²SCAN+U+rVV10 by independent particles, moved to HSE06's gap, without excitons, local fields, phonons or spin–orbit coupling", "program": "dft", "known_error": "We have no test on magnets, and in our tests on 54 other crystals with direct gaps over 1.2 eV, it missed the refractive index measured below the gap by 3% on average."}, "notes": ["In a magnet one shift for all transitions is crude, and those within an ion's own shell, which colour many such crystals, are missing. Local fields would lower the index and the absorption most for light polarised perpendicular to its layers. In our tests on four layered semiconductors, that index less the one within the layers was 0.2 to 0.6 too high, so a large birefringence may be half the real one, and a small one many times too small or of the wrong sign.", "The onsets share the error of HSE06's gap. In our one test on a magnet of a 4d or 5d metal HSE06's gap was about 2 eV wider than the measured one, and in 44 magnetic insulators of 3d metals it missed by 0.7 eV on average.", "Coordinates of k are in the reciprocal axes of the conventional cell.", "The remaining notes are on the crystal's structure and ground state.", "r²SCAN+U+rVV10 can choose the wrong magnetic order, or give one to a crystal that really has none."], "caution": "Some of these results are doubtful; see the notes after them.", "values": {"refractive_index_at_long_wavelengths": 2.01, "electronic_permittivity": 4.03, "refractive_index_at_589_nm": 2.31, "refractive_index_at_589_nm_by_polarisation": {"at 39° from a": 2.17, "at 28° from c": 2.29, "at 23° from b": 2.47}, "birefringence_at_long_wavelengths": 0.076, "birefringence_at_589_nm": 0.291, "abbe_number": null, "onset_of_direct_absorption_at_1_per_μm_eV": 1.47, "onset_above_band_gap_eV": 0.1, "onset_of_direct_absorption_at_10_per_μm_eV": 2.56, "direct_absorption_at_589_nm_per_μm": 5.9, "efficiency_of_an_ideal_solar_cell_0.5_μm_thick_by_direct_absorption_percent": 27.3}, "structure": {"cell": {"a": 6.041, "b": 6.107, "c": 8.87, "alpha": 77.76, "beta": 76.92, "gamma": 77.62}, "sites": [["Rb", "1a", 0, 0, 0], ["Mo", "1b", 0, 0, 0.5], ["H", "2i", 0.4771, 0.7027, 0.2738], ["Cl", "2i", 0.177, 0.2043, 0.2632], ["Cl", "2i", 0.073, 0.2564, 0.6357], ["Cl", "2i", 0.355, 0.7677, 0.526], ["Cl", "2i", 0.5346, 0.6892, 0.1248]], "relaxed_in": "r²SCAN+U+rVV10 (U = 2.7 eV on Mo)", "starting_structure": "a calculated one from the Alexandria database"}, "ground_state": {"method": "r²SCAN+U+rVV10", "program": "dft", "energy_above_hull_meV_per_atom": 32, "magnetic_order": "ferromagnetic", "kind_of_order_is_decided_in_this_method": false}, "notes_on_the_results": {"notes": ["Every transition is moved up by 0.41 eV, which makes the least direct gap 1.46 eV, as in HSE06. The band gap in HSE06 is 1.37 eV, and without phonons nothing is absorbed between the two.", "The transition across r²SCAN+U+rVV10's least direct gap, at the zone-boundary point k = (0, 0, 0.5), is forbidden or nearly so: its Kane energy 2|p|²/m is under 0.01 eV. No transition at that point up to 3.0 eV higher has a mean Kane energy of 1 eV.", "Some polarisation reaches 1 per μm at 1.46 eV, and at 2.13 eV all of them do, a spread of 0.67 eV. The first polarisation lies at 21° from a and the last at 27° from c, 85° apart. In between, the strongest absorption falls back to 1.9 per μm, at 1.88 eV.", "Up to 8 eV, the mean ε₂, smoothed by 0.1 eV, has 5 peaks, of which the lowest in energy and the most prominent are 3.4 at 2.9 eV, 1.5 at 4.5 eV, 2.6 at 5.8 eV and 3.7 at 7.3 eV.", "Light of 589 nm lies above the direct gap, so the index there is the real part of a complex one, which we haven't tested and which can change fast with the wavelength. The mean index rises by 0.1359 from 656 to 486 nm, for an Abbe number of 9.7, which doesn't count, since the crystal absorbs at or near those wavelengths.", "Sunlight (AM1.5G) offers 34.0 mA/cm² above the band gap of 1.37 eV, of which a film 500 nm thick on a mirror, with no reflection at its front, absorbs 27.7 by direct transitions. With only the radiative loss of a perfect absorber with that gap, a film's efficiency would be 27.3%.", "The remaining notes are on the crystal's structure and ground state.", "The crystal's relaxation moved far from the starting structure.", "The magnetic order is undecided, since the lowest states are too close to rank with confidence.", "The gap in r²SCAN+U+rVV10 may be too narrow, but a U on Mo or W can also open a gap in a crystal that is really a metal."]}, "run_times": {"this_property": ["HSE06 single point with band energies, 2 runs (12 atoms, 32 k-points, bands at 5 k-points, spin-polarised): 23 to 44 s each on 16 vCPUs (AMD EPYC).", "PBEsol+U single point, 2 runs (12 atoms, 12 k-points, spin-polarised): 8 to 9 s each on 4 vCPUs (Intel Xeon).", "PBEsol+U search for the lowest filling of the orbitals (12 atoms, 12 k-points, spin-polarised, light settings): 73 s on 4 vCPUs (Intel Xeon).", "r²SCAN+U+rVV10 single point with independent-particle optics (12 atoms, 144 k-points, 72-point k-mesh for the optics, 102 bands, k·p interpolation between the k-points, spin-polarised): 66 s on 16 vCPUs (Intel Xeon).", "r²SCAN+U+rVV10 single point with independent-particle optics (12 atoms, 144 k-points, 1 k-point for the optics, 24 empty bands, spin-polarised): 33 s on 16 vCPUs (AMD EPYC).", "Together these used 50 vCPU-minutes."]}}